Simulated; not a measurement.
{"formula": "CaNiO3", "space_group": "P6_3mc", "property": "Seebeck coefficient against doping and temperature", "of": {"carriers": "holes"}, "method": {"name": "Boltzmann equation at a constant relaxation time, on r²SCAN+U's bands with spin–orbit coupling", "program": "The DFT code and BoltzTraP2 26.3.1", "known_error": "In our only tests with gaps over 1 eV in r²SCAN, on three oxides and TiCoSb, whose gaps reach 2.2 eV, it fell short of all 14 measured coefficients, typically by a third."}, "notes": ["BoltzTraP2 interpolated the bands from 86 k-points that symmetry leaves distinct, and misses further points near the edges by about 3 meV.", "Each mass is that of one parabolic band with as many holes and the same conductivity or Seebeck coefficient.", "The values without an axis are for grains of all orientations side by side.", "While one sign of carrier conducts, the coefficient depends on how the relaxation time changes with energy, and not on its length. The second set of values has scattering in proportion to the density of states, which in doped crystals missed measurements by more, nearly always falling short, and sometimes had the wrong sign.", "The highest power factor is sought among the dopings of 10¹⁷ to 10²¹ per cm³ that give the coefficient the carriers' own sign, and leave the Fermi level within 0.5 eV of the gap.", "Doping only moves the Fermi level in the static crystal's bands, which is crude at 10²¹ per cm³. Phonon drag and polarons are left out, and whether the crystal can be so doped or so heated isn't calculated.", "The remaining notes are on the crystal's structure and ground state.", "In a compound of low-spin Fe, Co or Ni without moments, the gap in r²SCAN+U can be too wide as well as too narrow."], "caution": "Some of these results are doubtful; see the notes after them.", "structure": {"cell": {"a": 5.205, "c": 4.783}, "sites": [["Ca", "2b", "1/3", "2/3", 0], ["Ni", "2a", 0, 0, 0.1343], ["O", "6c", 0.1569, 0.8431, 0.3804]], "relaxed_in": "r²SCAN+U (U = 2.4 eV on Ni)", "starting_structure": "a calculated one from the Materials Project"}, "values": {"net_doping_per_cm3": [1e+18, 1e+19, 1e+20, 1e+21], "seebeck_coefficient_microvolt_per_K": {"300 K": [567, 370, 183, 45], "600 K": [652, 454, 259, 88], "900 K": [708, 511, 315, 140]}, "seebeck_coefficient_with_scattering_by_density_of_states_microvolt_per_K": {"300 K": [517, 321, 144, 18], "600 K": [605, 407, 214, 40], "900 K": [653, 455, 258, 73]}, "seebeck_coefficient_by_axis_microvolt_per_K": {"a": {"300 K": [568, 370, 184, 44], "600 K": [652, 454, 258, 85], "900 K": [706, 508, 312, 136]}, "c": {"300 K": [566, 369, 181, 49], "600 K": [654, 456, 261, 99], "900 K": [718, 521, 326, 158]}}, "conductivity_over_relaxation_time_1e18_per_ohm_m_s": {"300 K": [0.017, 0.17, 1.7, 16], "600 K": [0.016, 0.16, 1.6, 14], "900 K": [0.014, 0.14, 1.3, 11]}, "conductivity_over_relaxation_time_by_axis_1e18_per_ohm_m_s": {"a": {"300 K": [0.021, 0.21, 2.1, 20], "600 K": [0.02, 0.2, 2.0, 17], "900 K": [0.017, 0.17, 1.6, 13]}, "c": {"300 K": [0.009, 0.09, 0.9, 8.2], "600 K": [0.0086, 0.086, 0.85, 7.5], "900 K": [0.0074, 0.074, 0.72, 6.1]}}, "undoped_seebeck_coefficient_microvolt_per_K": {"900 K": 438}, "undoped_seebeck_coefficient_with_scattering_by_density_of_states_microvolt_per_K": {"900 K": 902}, "undoped_seebeck_coefficient_by_axis_microvolt_per_K": {"a": {"900 K": 576}, "c": {"900 K": 14}}, "undoped_conductivity_over_relaxation_time_1e18_per_ohm_m_s": {"900 K": 0.00046}, "undoped_conductivity_over_relaxation_time_by_axis_1e18_per_ohm_m_s": {"a": {"900 K": 0.00053}, "c": {"900 K": 0.00034}}, "undoped_carriers_of_each_sign_per_cm3": {"900 K": 2.5e+16}, "fermi_level_below_the_valence_band_top_eV": {"300 K": [-0.1, -0.04, 0.03, 0.2], "600 K": [-0.27, -0.15, -0.02, 0.18], "900 K": [-0.46, -0.28, -0.09, 0.13]}, "conductivity_mass_in_electron_masses": {"300 K": [1.7, 1.7, 1.7, 1.8], "600 K": [1.7, 1.7, 1.7, 2.0], "900 K": [2.1, 2.1, 2.1, 2.6]}, "seebeck_mass_in_electron_masses": {"300 K": [1.8, 1.8, 1.8, 1.5], "600 K": [1.7, 1.7, 1.7, 1.5], "900 K": [1.8, 1.8, 1.8, 1.8]}, "highest_power_factor_over_relaxation_time_1e10_W_per_m_K2_s": {"300 K": 6.1, "600 K": 14, "900 K": 22}, "doping_at_that_power_factor_per_cm3": {"300 K": 2e+20, "600 K": 4e+20, "900 K": 7e+20}, "seebeck_coefficient_at_that_power_factor_microvolt_per_K": {"300 K": 134, "600 K": 158, "900 K": 162}, "gap_of_these_bands_eV": 1.67}, "ground_state": {"method": "r²SCAN+U", "program": "dft", "energy_above_hull_meV_per_atom": 66, "magnetic_order": "none"}, "notes_on_the_results": {"notes": ["The bands have a gap of 1.67 eV, against a gap of 1.67 eV without spin–orbit coupling.", "Within 0.3 eV of their top, the valence bands have maxima at Γ (one valley).", "The undoped values hang on the gap, and the coefficient above all on the assumption that electrons and holes have the same relaxation time. At 900 K they hold only for a perfect crystal, since a real one's defects can outnumber so few carriers. At 900 K the coefficient can be tens of μV/K off, since the sums count no state over 18 kT from the Fermi level. At 300 and 600 K the gap is too wide for the sums to give them.", "The remaining notes are on the crystal's structure and ground state.", "The crystal's relaxation moved far from the starting structure.", "Another structure of this formula, one from our own calculations in space group P6_322, lies 55 meV per atom below the crystal."]}, "run_times": {"this_property": ["r²SCAN+U+SOC single point with band energies, 2 runs (10 atoms, 5×5×5 k-mesh): 10 s (bands at 40 k-points) and 15 s (bands at 86 k-points) on 16 vCPUs (AMD EPYC).", "BoltzTraP2, band interpolation and Boltzmann transport (10 atoms, 22 bands, 86 irreducible k-points): 11 s on 4 vCPUs (AMD EPYC).", "BoltzTraP2, band interpolation and search for valleys (10 atoms, 22 bands, 86 irreducible k-points): 3 s on 4 vCPUs (AMD EPYC).", "Together these used 7.6 vCPU-minutes."]}}